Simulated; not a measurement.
{"formula": "CdZnS2", "space_group": "P-4m2", "property": "point defect", "of": {"defect": "S on Cd's site"}, "method": {"name": "HSE06 supercell at one k-point, with the atoms held where r²SCAN left them after a search in PBEsol, and corrected for its size", "program": "VASP 6.6.1, with our DFT code for the band gap and the permittivities, and pydefect 0.10.1 for the correction", "known_error": "This sort of defect wasn't checked systematically, but donors' levels deeper than 0.1 eV were 0.3 eV from measured ones on average, and anion vacancies' 0.5 eV."}, "notes": ["Charges from +4 to −2 were calculated, in a supercell of 48 atoms whose images lie 10.5 Å apart. There, at one k-point, VASP relaxed 23 defect structures with PBEsol, and then, with r²SCAN, the best at each charge that the defect held. A relaxation stops, often at its first step in the second functional, once it is predicted to gain under 4 meV more in the first or 8 meV in the second, and that gain is counted. One that runs out of steps may have up to 50 meV left. The size correction (after Kumagai and Oba) uses a static permittivity of 8.8 to 9.1 by axis.", "VASP then ran HSE06 on six of the defect's structures and on the perfect cell, with the atoms held. Those are the states that were stable in r²SCAN or might become so, and the hybrid hasn't tested any other charge. The valence-band top is the perfect cell's highest level, moved by r²SCAN's step from its k-point to the true top, and the gap of 2.5 eV is HSE06's by our DFT code.", "The remaining notes are on the crystal's structure and ground state.", "The gap in r²SCAN is typically 20 to 30% too narrow, by our tests."], "caution": "Some of these results are doubtful; see the notes after them.", "structure": {"cell": {"a": 3.953, "c": 5.709}, "sites": [["Cd", "1a", 0, 0, 0], ["Zn", "1c", 0.5, 0.5, 0.5], ["S", "2g", 0, 0.5, 0.276]], "relaxed_in": "r²SCAN", "starting_structure": "a calculated one from the Materials Project"}, "values": {"host_band_gap_eV": 2.54, "stable_charges": [1, 0, -2], "transition_levels": [{"charges": "+1/0", "above_valence_band_eV": 0.57, "below_conduction_band_eV": 1.97}, {"charges": "0/-2", "above_valence_band_eV": 2.09, "below_conduction_band_eV": 0.45}]}, "ground_state": {"method": "r²SCAN", "program": "our DFT code", "energy_above_hull_meV_per_atom": 20, "magnetic_order": "none"}, "notes_on_the_results": {"notes": ["As the Fermi level rises through the gap, the defect's charge goes from +1 to 0, then −2. (+1/0) lies 0.57 eV above the valence-band top and 1.97 eV below the conduction-band bottom. (0/−2) lies 2.09 eV above the valence-band top and 0.45 eV below the conduction-band bottom. It takes more than one electron at once (negative U), and there the charge −1 lies 0.15 eV higher.", "Counting from the valence-band top, the study from r²SCAN's energies, in the same gap, has (+2/+1) at 0.03 eV; (+1/0) at 0.68 eV; (0/−2) at 2.00 eV.", "At a charge of +1, with one unpaired electron and 79% of the atoms' spin on three S, it has 2 S at 2.10 Å, where Cd had 4 S at 2.53 Å, and lies 0.6 Å off the site. At a charge of 0, it has 2 S at 2.13 Å, where Cd had 4 S at 2.53 Å, and lies 0.9 Å off the site. At a charge of −2, it has 1 S at 2.09 Å and 1 Cd at 2.50 Å, where Cd had 4 S at 2.53 Å, and lies 1.5 Å off the site, and one S atom has moved 0.8 Å away from the defect's site.", "Places off the site weren't searched at a charge of +4, and so small an ion may lie lower at one. Only the nearest neighbours are listed, so longer bonds may be left out.", "HSE06 often makes so wide a gap too narrow, by a few tenths of an eV or, in the widest, by over 2 eV, so levels may lie further from one edge or both than is given, and one just inside the true gap may be missed.", "The remaining notes are on the crystal's structure and ground state.", "Another structure of this formula, one built by analogy in space group I-42d, lies 12 meV per atom below the crystal."]}, "run_times": {"this_property": ["Our DFT code, r²SCAN single point (4 atoms, 96 k-points): 2 s on 4 vCPUs (Intel Xeon).", "Our DFT code, HSE06 single point (4 atoms, 108 k-points): 6 s on 16 vCPUs (Intel Xeon).", "Our DFT code, r²SCAN single point with band energies (4 atoms, 216 k-points, bands at 4 k-points): 4 s on 4 vCPUs (Intel Xeon).", "Our DFT code, r²SCAN DFPT Γ-point phonons, permittivity and Born charges with their ground state (4 atoms, 150 k-points, 600-point k-mesh for the field's response in a reduced basis): 1.7 min on 4 vCPUs (Intel Xeon).", "pydefect, finite-size charge corrections, 29 runs: 1 to 4 s each on 4 vCPUs, summing to 64 s.", "Its runs, timed or not, include those on the perfect crystal, and the semilocal search for the defect's structures."]}}